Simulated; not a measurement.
{"formula": "LaSeCl", "space_group": "Pnma", "property": "surface energy and band edges", "of": {"face": "(1 0 0)", "termination": "Se, with Cl at 1.34 Å beneath it as cut"}, "method": {"name": "r²SCAN+rVV10 on a slab, with HSE06 for the band edges that are marked so", "program": "dft", "known_error": "In our tests on ten faces, ionisation energies were on average 0.4 eV off in HSE06 and 0.8 in r²SCAN, and up to 1.1 and 1.7 too low (MgO), and seven faces' affinities 0.3 and 0.4 eV off on average, and up to 0.9 and 1.2; the surface energy is untested."}, "notes": ["The band edges are the crystal's own, and leave out the face's states in the gap.", "The cut isn't flat, but goes round some atoms.", "The cut breaks 15.2 La–Se (3.15 to 3.27 Å) and 5.1 La–Cl (3.06 Å) bonds per nm², for the two new faces together.", "The slab is bare and stoichiometric. A learned potential (PET-OMat) chose its cut and starting positions, from which r²SCAN+rVV10 relaxed it, with its middle held. A reconstruction may have been missed.", "The remaining notes are on the crystal's structure and ground state.", "The gap in r²SCAN+rVV10 is typically 20 to 30% too narrow, by our tests."], "caution": "Some of these results are doubtful; see the notes after them.", "structure": {"cell": {"a": 7.606, "b": 4.347, "c": 9.101}, "sites": [["La", "4c", 0.2416, 0.25, 0.1312], ["Se", "4c", 0.0411, 0.25, 0.8282], ["Cl", "4c", 0.1345, 0.25, 0.44]], "relaxed_in": "r²SCAN+rVV10", "starting_structure": "a calculated one from the Materials Project", "slab": {"atoms": 36, "thickness_A": 22.8, "surface_cell": {"a": 4.35, "b": 9.1, "gamma": 90.0}}}, "values": {"surface_energy_J_per_m2": 0.67, "ionisation_energy_eV": 6.7, "electron_affinity_eV": 5.05, "ionisation_energy_hse06_eV": 7.06, "electron_affinity_hse06_eV": 4.97, "gap_at_face_eV": 1.34, "filled_surface_states_above_valence_top_eV": 0.31, "tensile_surface_stress_averaged_over_directions_N_per_m": 1.5, "outer_atoms_move_out_from_slab_middle_A": {"Se": -0.65}}, "ground_state": {"method": "r²SCAN+rVV10", "program": "dft", "energy_above_hull_meV_per_atom": 0, "magnetic_order": "none"}, "notes_on_the_results": {"notes": ["Relaxing forms new La–Se bonds of 3.04 Å in place of severed ones.", "It moves Cl atoms by up to 2.3 Å, so the values are of a face that has rearranged, and may no longer end as it was cut."]}, "run_times": {"this_property": ["The learned potential PET-OMat, first guess at the structure, which DFT may not use (12 atoms): 16 s on 4 vCPUs (Intel Xeon).", "The learned potential PET-OMat, screening and relaxations of candidate slabs, 3 runs (at most 128 atoms): from 42 s (1 face) to 4.1 min (13 faces) on 16 vCPUs (AMD EPYC), summing to 5.8 min.", "r²SCAN+rVV10 relaxation in a fixed cell, 8 runs (cell with vacuum): from 17 s (24 atoms, 8 k-points, 6 steps) to 56 s (24 atoms, 8 k-points, 8 steps) on 16 vCPUs (Intel Xeon), summing to 4.3 min.", "r²SCAN+rVV10 single point, 7 runs (cell with vacuum): from 15 s (24 atoms, 15 k-points) to 28 s (36 atoms, 15 k-points) on 16 vCPUs (Intel Xeon), summing to 2.4 min.", "r²SCAN+rVV10 single point, 8 runs: from 5 s (12 atoms, 45 k-points) to 16 s (24 atoms, 15 k-points, cell with vacuum) on 4 vCPUs (AMD EPYC), summing to 76 s.", "r²SCAN+rVV10 single point with band energies, 4 runs (36 atoms, cell with vacuum): from 41 s (15 k-points, bands at 21 k-points) to 88 s (15 k-points, bands at 26 k-points) on 16 vCPUs, summing to 4.0 min.", "r²SCAN+rVV10 single point with band energies, 2 runs (12 atoms, bands at 1 k-point): 5 s (32 k-points) and 6 s (45 k-points) on 4 vCPUs (AMD EPYC).", "HSE06 single point (12 atoms, 32 k-points): 17 s on 16 vCPUs (AMD EPYC).", "HSE06 single point, 4 runs (24 atoms, 6 k-points, cell with vacuum): 40 s to 1.8 min each on 16 vCPUs, summing to 4.4 min.", "Together these used 5.8 vCPU-hours.", "These runs were for 4 cuts of its faces together."]}}